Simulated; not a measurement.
{"formula": "YGe2TaO8", "space_group": "I-4m2", "property": "orbital make-up of the electronic states", "method": {"name": "r²SCAN, with Löwdin's projections of the states", "program": "our DFT code", "known_error": "In our tests on 61 crystals, our DFT code and VASP agreed within 0.05 eV on a centre and 1 point on a share nine times in ten, but another choice of orbitals often changes a share by 10 to 60% of itself, and typically moves a centre by 0.1 eV, or by 0.3 for an early metal's d and 0.7 for a metal's p."}, "notes": ["Our DFT code projects the states on free atoms' orbitals, made orthogonal by Löwdin's method, and our own script averages over energy, so counts and shares are approximate.", "A shell's centre is the mean energy of the middle 80% of its filled states, over all its element's atoms, and its marks are the means around their 10% and 90% points. Its count includes its share of the bonds, so a formally empty shell has one too.", "What a shell has below the lowest energy that is counted, as in the 2s bands of N, O and F, is left out, so its count can be short.", "Energies are from the valence-band top, and states are counted down to −12 eV, or −17 for Ge 4s. A shell may have gaps between its marks, so its centre is a mean and needn't be a level. Weight in a distant band can pull a mark far out, and the centre too.", "The shares of the highest filled and the lowest empty state are means over any states that are degenerate with them. Those within 0.3 eV can differ, since a flatter band nearby can outweigh that state.", "The rest of the states lies in shells that aren't named, such as most elements' outer s, or in no orbital, as between the atoms. Most metals' empty p shells aren't projected on, so their neighbours' counts and shares take in part of that weight.", "The d shell of Y is wide enough to take in part of the neighbours' states, so its weight in the filled states can be too high.", "These states are calculated without spin–orbit coupling, which would split Ta 5d.", "The remaining notes are on the crystal's structure and ground state.", "In a wide-gap oxide of Ti, V, Nb, Ta, Mo or W, the gap in r²SCAN is typically 0 to 15% below the measured edge of absorption, by our tests."], "structure": {"cell": {"a": 6.77, "c": 6.211}, "sites": [["Y", "2a", 0, 0, 0], ["Ge", "2b", 0, 0, 0.5], ["Ge", "2c", 0, 0.5, 0.25], ["Ta", "2d", 0, 0.5, 0.75], ["O", "8i", 0.1994, 0, 0.3196], ["O", "8i", 0.3245, 0, 0.9551]], "relaxed_in": "r²SCAN", "starting_structure": "a calculated one from the Alexandria database"}, "values": {"filled_shells": {"Y 4d": {"electrons_per_atom": 1.1, "centre_eV": -2.6, "lower_mark_eV": -5.3, "upper_mark_eV": -0.7}, "Ge 4s": {"electrons_per_atom": 0.5, "centre_eV": -6.8, "lower_mark_eV": -7.8, "upper_mark_eV": -4.3}, "Ge 4p": {"electrons_per_atom": 0.9, "centre_eV": -3.82, "lower_mark_eV": -5.2, "upper_mark_eV": -1.7}, "Ta 5d": {"electrons_per_atom": 2.3, "centre_eV": -3.65, "lower_mark_eV": -5.8, "upper_mark_eV": -1.7}, "O 2p": {"electrons_per_atom": 5.0, "centre_eV": -2.18, "lower_mark_eV": -5.2, "upper_mark_eV": -0.4}}, "shares_within_0.3_eV_of_the_valence_band_top_percent": {"O 2p": 97, "Y 4d": 1, "the rest": 2}, "shares_within_0.3_eV_of_the_conduction_band_bottom_percent": {"Ta 5d": 71, "O 2p": 17, "Ge 4p": 5, "Y 4d": 2, "the rest": 4}, "shares_of_the_highest_filled_state_percent": {"O 2p": 99, "the rest": 1}, "shares_of_the_lowest_empty_state_percent": {"Ta 5d": 69, "O 2p": 14, "Ge 4p": 10, "Ge 4s": 1, "the rest": 6}}, "ground_state": {"method": "r²SCAN", "program": "our DFT code", "energy_above_hull_meV_per_atom": 100, "magnetic_order": "none"}, "run_times": {"this_property": ["Our DFT code, r²SCAN single point with density of states (12 atoms, 6×6×6 k-mesh, 12×12×12 k-mesh for the density of states): 18 s on 16 vCPUs (AMD EPYC)."]}}